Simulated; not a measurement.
{"formula": "Y6C3Te2", "space_group": "C2/m", "property": "magnetic moments under pressure", "method": {"name": "r²SCAN, from cells of slightly less and more volume with the shape and atoms relaxed, at 0 K", "program": "dft", "known_error": "In our tests of r²SCAN on three strongly magnetic metals, the net moment's fall with pressure was within 12% of the measured one in two of them, but three times too small in YFe₂, and in 29 crystals whose d ln m/d ln V was 1 or more, another meta-GGA found no magnetic order in half, and typically differed by a factor of two in the rest."}, "notes": ["The values leave out spin–orbit coupling.", "The remaining notes are on the crystal's structure and ground state.", "r²SCAN can give a metal moments that are too large, or that the real one lacks, and can choose the wrong order."], "structure": {"cell": {"a": 6.49, "b": 11.252, "c": 7.405, "beta": 107.13}, "sites": [["Y", "4i", 0.2708, 0, 0.8187], ["Y", "8j", 0.228, 0.1674, 0.1851], ["C", "2a", 0, 0, 0], ["C", "4g", 0, 0.3297, 0], ["Te", "4h", 0, 0.1658, 0.5]], "relaxed_in": "r²SCAN", "starting_structure": "a calculated one from the Alexandria database"}, "values": {"log_moment_slope_with_log_volume": 1.06, "hydrostatic_bulk_modulus_GPa": 76.4}, "ground_state": {"method": "r²SCAN", "program": "dft", "energy_above_hull_meV_per_atom": 0, "magnetic_order": "ferromagnetic"}, "notes_on_the_results": {"notes": ["With 2% less and more volume (steps of 0.02 in ln V), and the shape and atoms relaxed, in the same magnetic order, the pressure changes by +1.59 and −1.46 GPa, which is a bulk modulus of 76.4 GPa. Each 1% of volume changes a by 0.31%, b by 0.31% and c by 0.38%, and the angles too.", "The integral of the spin density's size, which is 0.13 μB per atom, changes by −2.02% when squeezed and by +2.21% when stretched, so d ln m/d ln V is 1.06. The net moment changes by −0.022 and +0.023 μB per formula unit."]}, "run_times": {"this_property": ["r²SCAN relaxation in a fixed cell, 7 runs (11 atoms, 384 k-points, spin-polarised): from 42 s (3 steps) to 86 s (4 steps) on 16 vCPUs, summing to 7.5 min."]}}